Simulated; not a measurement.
{"formula": "VS2", "space_group": "P-3m1", "property": "surface energy and work function", "of": {"face": "(1 0 -1 2)", "termination": "S, with V at 1.67 Å beneath it as cut"}, "method": {"name": "r²SCAN+rVV10 on a slab", "program": "dft", "known_error": "In our r²SCAN tests on four faces of Fe and Ni, work functions were 0.25 to 1.0 eV too low, and Fe's mean surface energy matched measurement; other magnets' are untested."}, "notes": ["The slab was started in the crystal's magnetic order, and no other was tried at the face.", "The surface stress is rough: in our test on one face of a metal, it went from 0.8 to 1.9 N/m with the mesh and the thickness.", "Layers, chains or molecules can stay where the learned potential left them, with forces under the limit, so the outer atoms' moves are unsure.", "The moments are sizes, for each element's outermost atoms, however deep those lie. Each is within a sphere whose radius is about 0.4 of its atom's shortest bond, so a change in that bond at the face changes the value by that alone.", "The cut isn't flat, but goes round some atoms.", "The cut breaks 7.6 V–S (2.36 Å) bonds per nm², for the two new faces together.", "The slab is bare and stoichiometric. A learned potential (PET-OMat) chose its cut and starting positions, from which r²SCAN+rVV10 relaxed it. A reconstruction may have been missed, and no other thickness was tried.", "The remaining notes are on the crystal's structure and ground state.", "A real form can lie above another if it is made at high pressure or temperature. DFT can also misrank two forms, as r²SCAN puts rutile above anatase, and hcp Co above bcc.", "r²SCAN+rVV10 can give a metal moments that are too large, or that the real one lacks, and can choose the wrong order."], "caution": "The crystal's structure or ground state is in some doubt; see the notes after the results.", "structure": {"cell": {"a": 3.257, "c": 5.746}, "sites": [["V", "1a", 0, 0, 0], ["S", "2d", "1/3", "2/3", 0.2472]], "relaxed_in": "r²SCAN+rVV10", "starting_structure": "a calculated one from the Materials Project", "slab": {"atoms": 18, "thickness_A": 12.1, "surface_cell": {"a": 3.26, "b": 8.05, "gamma": 90.0}}}, "values": {"surface_energy_J_per_m2": 0.44, "work_function_eV": 6.04, "tensile_surface_stress_averaged_over_directions_N_per_m": 0.5, "outer_atoms_move_out_from_slab_middle_A": {"S": -0.22}, "moment_within_spheres_of_topmost_atoms_μB": {"V": 0.63}, "their_moment_within_spheres_in_the_crystal_μB": {"V": 1.04}}, "ground_state": {"method": "r²SCAN+rVV10", "program": "dft", "energy_above_hull_meV_per_atom": 27, "magnetic_order": "ferromagnetic", "kind_of_order_is_decided_in_this_method": false}, "notes_on_the_results": {"notes": ["The remaining notes are on the crystal's structure and ground state.", "Another structure of this formula, one from the Materials Project in space group P6_3/mmc, lies 13 meV per atom below the crystal.", "The magnetic order is undecided, since the lowest states are too close to rank with confidence.", "The V ions lie on a symmetry axis and, by a rough count from the net moment, may have their d level partly filled, and no run started from a Jahn–Teller distortion that alternates from ion to ion. So r²SCAN+rVV10 could have missed a gap that needs such a distortion, or an order of the orbitals or charges.", "The ground state's bands, in r²SCAN+rVV10, touch or overlap only slightly, and that functional can close a real gap."]}, "run_times": {"this_property": ["The learned potential PET-OMat, first guess at the structure, which DFT may not use (3 atoms): 8 s on 4 vCPUs (Intel Xeon).", "The learned potential PET-OMat, screening and relaxations of candidate slabs, 3 runs (at most 96 atoms): from 24 s (1 face) to 51 s (12 faces) on 16 vCPUs (AMD EPYC), summing to 1.9 min.", "r²SCAN+rVV10 relaxation in a fixed cell, 3 runs (spin-polarised, cell with vacuum): from 15 s (9 atoms, 144 k-points, 3 steps) to 6.2 min (21 atoms, 48 k-points, 6 steps) on 16 vCPUs, summing to 9.0 min.", "r²SCAN+rVV10 single point, 5 runs (spin-polarised): from 12 s (9 atoms, 289 k-points, cell with vacuum) to 91 s (21 atoms, 102 k-points, cell with vacuum) on 16 vCPUs, summing to 4.5 min.", "r²SCAN+rVV10 single point (3 atoms, 3,468 k-points, spin-polarised): 14 s on 4 vCPUs (AMD EPYC).", "Together these used 4.1 vCPU-hours.", "These runs were for 3 cuts of its faces together."]}}